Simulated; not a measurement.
{"formula": "Ba2MnHfSe5", "space_group": "Cmc2_1", "property": "spontaneous polarisation and its reversal", "method": {"name": "r²SCAN+rVV10, with a search for a non-polar structure from which the Berry phase could be followed, at 0 K", "program": "The DFT code, with our own scripts for that search", "known_error": "The error of these figures isn't known, since our tests against measurement counted no such run."}, "notes": ["Of five far references that were found, DFT was given only the two that a learned potential, PET-OMat, chose after relaxing each itself. No value here is the potential's.", "References were sought only in the cell of the crystal's magnetic order. An antipolar order that needs a larger cell wasn't tried, and could lie far lower, even below the crystal.", "Spin–orbit coupling, which the path leaves out, may narrow the gap along it, and if it closes the gap the polarisation doesn't hold.", "The remaining notes are on the crystal's structure and ground state.", "Without a U, the gap in r²SCAN+rVV10 of a compound with moments on an open d shell can be several times too narrow.", "r²SCAN+rVV10 can choose the wrong magnetic order, or give one to a crystal that really has none."], "caution": "Some of these results are doubtful; see the notes after them.", "values": {"spontaneous_polarisation_μC_per_cm2": null, "switching_barrier_upper_bound_meV_per_atom": null, "polar_well_depth_upper_bound_meV_per_atom": null, "ideal_switching_field_upper_bound_MV_per_cm": null}, "structure": {"cell": {"a": 4.145, "b": 18.507, "c": 13.122}, "sites": [["Ba", "4a", 0, 0.1116, 0], ["Ba", "4a", 0, 0.1272, 0.3743], ["Mn", "4a", 0, 0.4386, 0.2429], ["Hf", "4a", 0, 0.2077, 0.6676], ["Se", "4a", 0, 0.0624, 0.6364], ["Se", "4a", 0, 0.2866, 0.0337], ["Se", "4a", 0, 0.3052, 0.3081], ["Se", "4a", 0, 0.3475, 0.6835], ["Se", "4a", 0, 0.5006, 0.4074]], "relaxed_in": "r²SCAN+rVV10", "starting_structure": "a calculated one from the Alexandria database"}, "ground_state": {"method": "r²SCAN+rVV10", "program": "dft", "energy_above_hull_meV_per_atom": 34, "magnetic_order": "antiferromagnetic"}, "notes_on_the_results": {"notes": ["Those differ slightly, which adds to the error of any difference between the runs, and can by itself fail a check.", "No firm polarisation or barrier is given. The reference is a non-polar structure halfway to the reversed crystal, but it came out with no gap, or one under 0.15 eV, which in a magnet may be a failing of the calculation. Followed across the little gap that is left, its path gives a polarisation of 22.4 μC/cm² along +c and a barrier of 136 meV per atom, which are too unsure to be given as values. Each atom is taken straight to a nearby place of its kind in the reversed copy, so routes on which a group turns far, and most on which layers slide, aren't tried.", "Relaxed with its symmetry held, the reference has space group Cmcm, and came out 137 meV per atom above the crystal.", "With its own axes and origin, it has a = 4.408 Å, b = 18.403 Å and c = 12.38 Å, with Ba at 8f (0, 0.3877, 0.0566), Mn at 4c (0, 0.0948, 0.25), Hf at 4c (0, 0.7142, 0.25), Se at 4a (0, 0, 0), Se at 4c (0, 0.5533, 0.25), Se at 4c (0, 0.8503, 0.25) and Se at 8f (0, 0.2041, 0.1108).", "This reference did relax, but we give no depth for the polar well where a calculation on its route failed or is in doubt.", "The search went on to far references, which take a large shear, or a shift of over 1.2 Å for some atom or 0.56 Å as a root mean square, but any that DFT was given couldn't be relaxed, or changed too far as it relaxed."]}, "run_times": {"this_property": ["r²SCAN+rVV10 relaxation, 7 runs (36 atoms, spin-polarised): from 45 s (40 k-points, 2 steps) to 15 min (48 k-points, 8 steps) on 16 vCPUs, summing to 32 min.", "r²SCAN+rVV10 single point, 2 runs (36 atoms, spin-polarised): 70 s (100 k-points) and 2.6 min (96 k-points) on 16 vCPUs (AMD EPYC).", "r²SCAN+rVV10 single point with band energies, 3 runs (36 atoms, 100 k-points, spin-polarised): from 1.8 min (bands at 32 k-points) to 5.2 min (bands at 96 k-points) on 16 vCPUs, summing to 9.0 min.", "r²SCAN+rVV10 single point with Berry-phase polarisation, 3 runs (36 atoms, 18 k-points, spin-polarised): 7.1 to 9.3 min each on 16 vCPUs (AMD EPYC), summing to 24 min.", "r²SCAN+rVV10 single point with Berry-phase polarisation, 9 runs (36 atoms, 18 k-points, spin-polarised): 31 to 79 s each on 16 vCPUs, summing to 6.7 min.", "The learned potential PET-OMat, screening of polarisation-switching paths (36 atoms, 5 paths): 33 s on 4 vCPUs (Intel Xeon).", "Together these used 20 vCPU-hours."]}}